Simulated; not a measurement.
{"formula": "KCN", "space_group": "Cc", "property": "spin–orbit splittings at the band edges", "method": {"name": "r²SCAN with spin–orbit coupling", "program": "dft", "known_error": "In our tests on 11 semiconductors with no atom heavier than tellurium, r²SCAN's split-off energies were typically 5% under the measured ones (in Carrier and Wei, arXiv:cond-mat/0403409), while its gaps are usually too narrow, and its spin splittings have had only one test against measurement (Sakano et al., arXiv:1205.3005)."}, "notes": ["The bands, and so the gap, were made self-consistent with spin–orbit coupling, with no atom moved.", "Coordinates of k are in the reciprocal axes of the conventional cell.", "The remaining notes are on the crystal's structure and ground state.", "The gap in r²SCAN is typically 20 to 30% too narrow, by our tests."], "structure": {"cell": {"a": 7.413, "b": 4.648, "c": 8.294, "beta": 108.94}, "sites": [["K", "4a", 0, 0.1926, 0], ["C", "4a", 0.2288, 0.3247, 0.7086], ["N", "4a", 0.2666, 0.146, 0.8134]], "relaxed_in": "r²SCAN", "starting_structure": "a calculated one from the Materials Project"}, "values": {"r²SCAN_gap_without_the_coupling_eV": 5.6, "r²SCAN_gap_with_the_coupling_eV": 5.6, "valence_top_at": "near k = (0, 0.44, 0.03)", "conduction_bottom_at": "zone-boundary point k = (1, 0, 0)", "valence_spin_splitting_meV": 1, "conduction_spin_splitting_meV": 0, "conduction_spin_splitting_coefficient_α_eV_Å": "under 0.05"}, "ground_state": {"method": "r²SCAN", "program": "dft", "energy_above_hull_meV_per_atom": 123, "magnetic_order": "none"}, "notes_on_the_results": {"notes": ["Without the coupling, neither edge is a threefold level that lies clear of the other bands, so no split-off energy is given.", "Spins at the valence edge: the band's two branches lie 1.2 meV apart. The edge is a valley away from the k-points at which time reversal makes them meet, so it has no linear coefficient.", "Spins at the conduction edge: the band's two branches lie within 1 meV of each other. Near the zone-boundary point k = (1, 0, 0) they have no splitting that is linear in k, or one with a coefficient under 0.05 eV Å."]}, "run_times": {"this_property": ["r²SCAN+SOC single point with band energies (6 atoms, 72 k-points, with a search for the band edges over many further k-points): 10 s on 16 vCPUs (AMD EPYC)."]}}